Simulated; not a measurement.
{"formula": "C9H12O5", "space_group": "P-1", "property": "relaxed structure and formation energy", "method": {"name": "r²SCAN+rVV10", "program": "dft", "known_error": "On molecular and organic crystals with hydrogen in our tests, none with a Hubbard U, it put 14 formation energies 0.1 eV per atom below their measured enthalpies, and made volumes 5% too small, on average. Its competing phases and elements may have used any of our builds. Put on one zero, their energies agreed within 0.13 meV per atom in nine of ten, but about one magnetic run in fifty ended in another state."}, "notes": ["The hull is built from a list of measured and predicted phases of these elements, in the same method. Most of those were relaxed by a learned potential and then loosely by DFT, which in a few left the potential's cell as it was.", "The formation energy leaves out zero-point energy, which matters with so much hydrogen.", "The cohesive energy is relative to free atoms, and not to free molecules.", "An organic compound can lie far above the hull and still keep, since its bonds change only over high barriers.", "The groups are judged by their atoms' distances, and leave out bonds to metals.", "A label such as C1 counts that element's sites, in the structure's order.", "The formation energy is relative to graphite, H₂ molecules and O₂ molecules.", "Our list of phases has no other structure of this formula, so none was compared.", "In a crystal of molecules, the gap in r²SCAN+rVV10 was typically 35 to 45% narrower than by G₀W₀ in our tests."], "structure": {"cell": {"a": 5.568, "b": 7.619, "c": 10.235, "alpha": 101.99, "beta": 96.64, "gamma": 90.94}, "sites": [["C", "2i", -0.0037, 0.1573, 0.1489], ["C", "2i", 0.1654, 0.1399, 0.8219], ["C", "2i", 0.1631, 0.7137, 0.6016], ["C", "2i", 0.1566, 0.4498, 0.1623], ["C", "2i", 0.222, 0.945, 0.8265], ["C", "2i", 0.2645, 0.0457, 0.6233], ["C", "2i", 0.305, 0.8761, 0.6842], ["C", "2i", 0.4, 0.2514, 0.8291], ["C", "2i", 0.4716, 0.1833, 0.6855], ["H", "2i", 0.0352, 0.1962, 0.8888], ["H", "2i", 0.1028, 0.5821, 0.2097], ["H", "2i", 0.2, 0.4707, 0.5067], ["H", "2i", 0.2047, 0.449, 0.0619], ["H", "2i", 0.2234, 0.0199, 0.5144], ["H", "2i", 0.3095, 0.4085, 0.2238], ["H", "2i", 0.3698, 0.9335, 0.9037], ["H", "2i", 0.3632, 0.3942, 0.8468], ["H", "2i", 0.3518, 0.876, 0.3138], ["H", "2i", 0.4708, 0.2909, 0.6299], ["H", "2i", 0.4955, 0.8454, 0.6935], ["H", "2i", 0.463, 0.7711, 0.0913], ["O", "2i", 0.0511, 0.6691, 0.8456], ["O", "2i", 0.0609, 0.1236, 0.6844], ["O", "2i", 0.0587, 0.2918, 0.4256], ["O", "2i", 0.1895, 0.0952, 0.1264], ["O", "2i", 0.2999, 0.5797, 0.5608]], "relaxed_in": "r²SCAN+rVV10", "before_relaxation": {"source": "a measured one from the Crystallography Open Database", "space_group": "P-1", "cell": {"a": 5.654, "b": 7.795, "c": 10.684, "alpha": 102.24, "beta": 95.38, "gamma": 90.94}, "sites": [["C", "2i", 0.0075, 0.1638, 0.1533], ["C", "2i", 0.1554, 0.1262, 0.8162], ["C", "2i", 0.1598, 0.7092, 0.6033], ["C", "2i", 0.1669, 0.4484, 0.1606], ["C", "2i", 0.2086, 0.9352, 0.8203], ["C", "2i", 0.258, 0.0339, 0.6267], ["C", "2i", 0.2944, 0.8689, 0.6838], ["C", "2i", 0.3857, 0.234, 0.8223], ["C", "2i", 0.4569, 0.1704, 0.6848], ["H", "2i", 0.0493, 0.1798, 0.8798], ["H", "2i", 0.1252, 0.5684, 0.1888], ["H", "2i", 0.206, 0.505, 0.53], ["H", "2i", 0.2162, 0.4315, 0.0754], ["H", "2i", 0.2371, 0.0082, 0.5325], ["H", "2i", 0.2946, 0.4217, 0.2183], ["H", "2i", 0.3396, 0.9324, 0.8867], ["H", "2i", 0.3587, 0.359, 0.8409], ["H", "2i", 0.3887, 0.8819, 0.3146], ["H", "2i", 0.4583, 0.2654, 0.639], ["H", "2i", 0.4642, 0.8454, 0.6928], ["H", "2i", 0.4948, 0.792, 0.1137], ["O", "2i", 0.038, 0.6669, 0.8405], ["O", "2i", 0.0546, 0.11, 0.6853], ["O", "2i", 0.0577, 0.2912, 0.424], ["O", "2i", 0.1939, 0.1018, 0.1277], ["O", "2i", 0.2902, 0.58, 0.5636]]}}, "values": {"formation_energy_eV_per_atom": -0.448, "energy_above_hull_meV_per_atom": 192, "cohesive_energy_eV_per_atom": 4.74, "band_gap_eV": 4.87, "gap_is_direct": true, "least_direct_gap_eV": 4.87, "density_g_per_cm3": 1.58, "volume_Å3_per_atom": 8.11, "magnetic_order": "none", "covalent_groups_of_non_metals_per_formula_unit": {"C9H12O5": 1}, "dimensions_of_bonding": 0, "is_polar": false, "nearest_neighbours_Å": {"H–O": 1.01, "C–H": 1.09, "C–O": 1.21}, "neighbours": {"C1 and C3": "2 O at 1.21 to 1.34 Å (123 to 124° apart) and 1 C at 1.50 to 1.51 Å", "C2 and C6": "1 H at 1.09 Å, 1 O at 1.44 Å and 2 C at 1.53 to 1.56 Å", "C4": "3 H at 1.09 Å and 1 O at 1.44 Å", "C5 and C7": "1 H at 1.09 Å and 3 C at 1.50 to 1.57 Å", "C8 and C9": "2 H at 1.09 Å (109° apart) and 2 C at 1.53 to 1.55 Å (C–C–C 101°)", "H1, H2, H4, H5, H6, H7, H8, H9, H10, H11 and H12": "1 C at 1.09 Å", "H3": "1 O at 1.01 Å, facing 1 O at 1.58 Å (O–H···O 176°)", "O1 and O2": "2 C at 1.34 to 1.44 Å (97 to 116° apart)", "O3 and O4": "1 C at 1.21 to 1.23 Å", "O5": "1 H at 1.01 Å and 1 C at 1.31 Å"}, "lowest_mixture_of_other_formulas": [{"formula": "H2O", "space_group": "R-3", "share_of_atoms": 0.577, "formation_energy_eV_per_atom": -1.067, "structure_is_from": "the Materials Project"}, {"formula": "C", "share_of_atoms": 0.327}, {"formula": "CH4", "space_group": "I-43m", "share_of_atoms": 0.096, "formation_energy_eV_per_atom": -0.258, "structure_is_from": "the Materials Project"}], "energy_above_that_mixture_meV_per_atom": 192}, "measured": ["Measured at an unlisted temperature: a = 5.654 Å, b = 7.795 Å, c = 10.684 Å, α = 102.24°, β = 95.38° and γ = 90.94° (Hou et al., Zeitschrift für Kristallographie - New Crystal Structures, 2021; COD 8104791). The relaxed volume is 7.9% smaller. In the measured cell, the relaxed fractional coordinates put every atom but H within 0.16 Å of its measured place, and every H within 0.33 Å. A measured place of H is often rough, above all where it was found with X-rays, which hardly see H and put it too near the atom that it is bonded to."], "notes_on_the_results": {"notes": ["DFT reaches this structure both by itself and after a learned potential has taken the relaxation's first steps. No distortion of lower symmetry was looked for, except any that an order of spins or orbitals brings, so the crystal may be unstable against one.", "Its volume ends 8% smaller than in the measured structure from which it began. The calculation leaves out thermal and zero-point expansion.", "The strongest bonds, judged by their lengths, form separate C₉H₁₂O₅ groups, and the shortest contact between those is H–O at 1.58 Å. Between atoms other than H it is O–O at 2.60 Å.", "No moments survive from a start with parallel spins.", "The band gap is direct, at the zone-boundary point k = (0, 0.5, −0.5). The conduction bands are as low at the zone-boundary point k = (0.5, 0, 0), to within 0.01 eV. Here k is in the reciprocal axes of the conventional cell."]}, "run_times": {"relaxation_and_ground_state": ["The learned potential PET-MAD, first guess at the structure, which DFT may not use (52 atoms): 24 s on 4 vCPUs (Intel Xeon).", "r²SCAN+rVV10 single point, 2 runs (52 atoms, 24 k-points, spin-polarised): 11 to 12 s each on 16 vCPUs (AMD EPYC).", "r²SCAN+rVV10 relaxation, 3 runs (52 atoms): from 15 s (96 k-points, 2 steps) to 30 s (24 k-points, 14 steps) on 16 vCPUs (AMD EPYC), summing to 63 s.", "r²SCAN+rVV10 single point with band energies, 3 runs (52 atoms, 24 k-points): from 14 s (bands at 45 k-points) to 21 s (bands at 109 k-points) on 16 vCPUs (AMD EPYC), summing to 51 s.", "Together these used 38 vCPU-minutes."]}}